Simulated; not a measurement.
{"property": "core-level binding energies and their shifts (XPS)", "surface": "bare GaAs(110)", "species": "ClF3 (chlorine trifluoride), after a reaction on the surface. It is split into Cl (bonded to the surface's As), F (bonded to the surface's As) and 2 × F (bonded to the surface's Ga). Within the adsorbate 3 Cl–F bonds opened. Within the slab 2 As–Ga bonds opened.", "structure_from": "r²SCAN+rVV10 in our DFT code relaxed it, after a search with a learned potential. That search was for the whole adsorbate and met this product on the way, so other products may lie lower, and the barrier to it wasn't calculated. In that functional it lies at -8.53 eV from the clean slab and the free adsorbate.", "series": ["Core levels of the products of the adsorption of fluorinating gases on bare GaAs(110), changing the gas", "Core levels of the products of the adsorption of the compounds MF3 on bare GaAs(110), changing the central atom M", "Core levels of the products of the adsorption of ClF3 on the bare (110) faces of zinc-blende semiconductors, changing the compound"], "slab": "The slab was cut from the bulk crystal, with 5 atomic layers and a bare, relaxed back. The lowest 2 are held. Here its cell has 30 Ga, 30 As, Cl and 3 F in all, on 1.35 nm², which makes 0.74 of the added species per nm².", "definition": "A binding energy is the energy that takes one electron out of that atom's core shell, with the other electrons relaxed and the nuclei held, as in the main line of an X-ray photoelectron spectrum (XPS). It counts from the clean face's vacuum level, with the substrate's own lines held where they are on the clean face, as spectra are aligned in practice. A measured spectrum counts from the sample's Fermi level, and so lies several eV lower, so it's the distances between the lines here, the substrate's included, that compare with one. A shift is this line less the other, so that a positive one is a higher binding energy. Its initial-state part is the change in the depth of the shell's Kohn–Sham level without a hole, and its final-state part is the rest, which is negative where the hole is better screened. Satellites, multiplets and vibrations are left out.", "method": "Plane-wave PAW DFT in VASP 6.6.1, in r²SCAN, HSE06 and PBEsol, all on that one structure, with a cutoff of 450 eV, real-space projectors, Gaussian smearing of 0.05 eV, a shifted 2×2 mesh, and the Coulomb kernel cut off across the vacuum. The PAW files are Ga_d, As_GW, Cl_GW and F. Each energy is the difference of two self-consistent total energies, with and without the hole (ΔSCF). The hole is spherical and has no spin, and the rest of the core is frozen. The runs have no spin. The electron leaves the slab. Our own classical correction turns the thin slab, with a hole in every cell, into a thick solid with one hole. It treats the hole as a charge in a layered dielectric (after Komsa and Pasquarello, Phys. Rev. Lett. 110, 095505, 2013), whose permittivity is the slab's own answer to a field in r²SCAN. With a hole the bands' fillings are held, with few or no empty bands, so VASP's warnings of too few bands and of their order are expected. The energy is minimised until a step gains under 3 meV, or for at most 16 steps (twice, if those still gain over 30), in PBEsol from the ground state's orbitals, and then in each other functional from the last one's. That aims at the state which grows out of the ground state, though where the hole pulls an empty level down, electrons can drift into it. HSE06 took one point of that mesh, plus r²SCAN's change from there to the whole mesh. Charges are Bader's, from critic2, and count the hole's own. They're only a rough guide to a shift, since a hole makes its atom's basin swell, and the border between two atoms of one element moves easily. So a species' gain of Bader electrons overstates what the hole draws from the slab, most of all where its atom is bonded to the surface. A bond here is a distance within about 0.4 Å of the sum of two covalent radii.", "scale": "The calculation gives only differences, so each functional is made to match one measured line of each element, which no shift depends on: Cl 2p3/2 at 207.39 eV in HCl gas (as given by Beach, 1985); F 1s at 694.31 eV in HF gas (as given by Beach, 1985); Ga 2p3/2 at 1116.4 eV from the Fermi level in gallium (as given by the X-Ray Data Booklet), with HSE06 made to match r²SCAN on GaMe3 gas instead; As 3d5/2 at 41.7 eV from the Fermi level in arsenic (as given by the X-Ray Data Booklet), with HSE06 made to match r²SCAN on AsH3 gas instead. ", "known_errors": "Our lab check was on bare and ended faces of Si, Ge, diamond and SiC, small organic molecules on Si and Ge, and bare III–V faces. r²SCAN missed 31 measured shifts between two lines of one element in one sample by 0.12 eV on average, or 25% of their mean size (HSE06 by 0.12 eV and PBEsol by 0.14 eV), and by 0.6 at most, and had the right sign in 24 of the 25 of 0.2 eV or more. It missed 6 distances between lines of unlike elements by 0.17 eV on average, or 0.06% (HSE06 by 0.16 eV and PBEsol by 0.24 eV), and by 0.3 at most. In a change of those from one species or surface to another it missed by 0.23 eV, or 25% of the changes' mean size. That met our own marks. It had no case like this one, with such a species on this sort of substrate, so these values' errors may be larger. The scale of Ga and As is set in a metallic crystal, and carries over to other materials less well. On such scales r²SCAN's binding energies of gases were off from measurements by -0.1 to +0.1 eV for Sn, -1.2 to -0.3 eV for Ti, -1.1 to -0.3 eV for Cr, +0.3 to +0.4 eV for Fe and +0.2 to +0.9 eV for Co (at most 0.3%), and no other element was tested. A distance between such a line and another element's has that error too, and shifts between like compounds should be surer. On the molecules by which we chose the PAW files, r²SCAN's shifts differed on average from those of all-electron PySCF, whose whole core relaxes, by 0.09 eV for Cl (3%; 7 molecules; 0.03 eV in the final-state part alone), 0.03 eV for F (3%; 8 molecules; 0.01 eV in the final-state part alone), 0.04 eV for Ga (2%; 4 molecules; 0.29 eV in the final-state part alone) and 0.07 eV for As (3%; 3 molecules; 0.03 eV in the final-state part alone). In tests on a few insulators and semiconductors, a line moved by 0.03 eV on average and 0.16 at most with the holes twice as far apart, at the same coverage (21 holes, in PBEsol); by 0.03 eV on average and 0.10 at most with a thicker slab (9 holes, in PBEsol); by 0.01 eV on average and 0.08 at most with a finer k-mesh (15 holes, in PBEsol); by 0.03 eV on average and 0.13 at most with a cutoff of 600 eV and exact projectors (9 holes, in r²SCAN). Between our thin slabs of one compound, the distance of the substrate's own lines from each other varies by up to about 0.4 eV (0.7 in SrTiO₃). No shift of a surface species from a free molecule was checked against measurements, and such a one also has the error of the face's vacuum level. The lines are for this coverage, and include the field of the species in the other cells. In three PBEsol tests outside metals, a quarter of the coverage moved a line by 0.14 to 0.37 eV, or 14 to 27% of the species' change to the vacuum level. A line also depends on its structure: bonds 0.02 Å shorter moved one molecule's Hf 4f by 0.22 eV.", "substrate": {"about": "Its own lines are of a hole on one atom near the clean slab's middle, which is only 4 Å under its outermost atoms, moved by their initial-state shifts to the mean of that element's atoms there.", "binding_energy_eV": {"Ga 2p3/2": {"r²SCAN": 1121.82, "HSE06": 1121.84, "PBEsol": 1121.66}, "As 3d5/2": {"r²SCAN": 45.7, "HSE06": 45.74, "PBEsol": 45.76}}, "electronic_permittivity_in_the_slab's_middle_in_r²SCAN": 11.5, "change_of_the_vacuum_level_from_the_clean_face's_in_r²SCAN_eV": 0.6}, "lines": [{"line": "Cl 2p3/2", "atom": "Cl1", "which_is": "Cl, bonded to As of the surface", "atoms_like_it_with_itself": 1, "bond_lengths_ang": {"surface As": [2.22]}, "height_over_the_clean_face's_outermost_heavy_atom_ang": 2.0, "binding_energy_eV": {"r²SCAN": 203.57, "HSE06": 203.51, "PBEsol": 203.58}, "shifts": [{"from": "free ClF3's Cl bonded to 3 F", "eV": {"r²SCAN": -9.22, "HSE06": -9.61, "PBEsol": -9.0}, "initial-state_part_in_r²SCAN_eV": -6.47, "final-state_part_in_r²SCAN_eV": -2.75}], "in_r²SCAN": {"bader_charge_without_and_with_the_hole_e": [-0.48, 0.11], "species'_gain_of_bader_electrons_with_the_hole": 0.37, "correction_for_the_hole's_images_already_included_eV": 2.47}}, {"line": "F 1s", "atom": "F2", "which_is": "F, bonded to 2 Ga of the surface", "atoms_like_it_with_itself": 1, "bond_lengths_ang": {"surface Ga": [1.94, 2.01]}, "height_over_the_clean_face's_outermost_heavy_atom_ang": -1.1, "binding_energy_eV": {"r²SCAN": 689.79, "HSE06": 689.67, "PBEsol": 689.67}, "shifts": [{"from": "free ClF3's F bonded to Cl (the mean of 3 such atoms, at 693.16 eV in r²SCAN, which lie from 692.35 to 694.77)", "eV": {"r²SCAN": -3.37, "HSE06": -3.44, "PBEsol": -3.5}, "initial-state_part_in_r²SCAN_eV": -1.19, "final-state_part_in_r²SCAN_eV": -2.18}], "in_r²SCAN": {"bader_charge_without_and_with_the_hole_e": [-0.78, -0.06], "species'_gain_of_bader_electrons_with_the_hole": 0.23, "correction_for_the_hole's_images_already_included_eV": 2.08}}, {"line": "F 1s", "atom": "F3", "which_is": "F, bonded to Ga of the surface", "atoms_like_it_with_itself": 1, "bond_lengths_ang": {"surface Ga": [1.79]}, "height_over_the_clean_face's_outermost_heavy_atom_ang": 0.8, "binding_energy_eV": {"r²SCAN": 688.75, "HSE06": 688.63, "PBEsol": 688.78}, "shifts": [{"from": "free ClF3's F bonded to Cl (the mean of 3 such atoms, at 693.16 eV in r²SCAN, which lie from 692.35 to 694.77)", "eV": {"r²SCAN": -4.41, "HSE06": -4.48, "PBEsol": -4.39}, "initial-state_part_in_r²SCAN_eV": -2.58, "final-state_part_in_r²SCAN_eV": -1.83}], "in_r²SCAN": {"bader_charge_without_and_with_the_hole_e": [-0.75, -0.02], "species'_gain_of_bader_electrons_with_the_hole": 0.2, "correction_for_the_hole's_images_already_included_eV": 2.25}}, {"line": "F 1s", "atom": "F4", "which_is": "F, bonded to As of the surface", "atoms_like_it_with_itself": 1, "bond_lengths_ang": {"surface As": [1.78]}, "height_over_the_clean_face's_outermost_heavy_atom_ang": 2.8, "binding_energy_eV": {"r²SCAN": 689.17, "HSE06": 689.04, "PBEsol": 689.22}, "shifts": [{"from": "free ClF3's F bonded to Cl (the mean of 3 such atoms, at 693.16 eV in r²SCAN, which lie from 692.35 to 694.77)", "eV": {"r²SCAN": -3.99, "HSE06": -4.08, "PBEsol": -3.95}, "initial-state_part_in_r²SCAN_eV": -2.14, "final-state_part_in_r²SCAN_eV": -1.85}], "in_r²SCAN": {"bader_charge_without_and_with_the_hole_e": [-0.68, 0.01], "species'_gain_of_bader_electrons_with_the_hole": 0.21, "correction_for_the_hole's_images_already_included_eV": 2.52}}, {"line": "Ga 2p3/2", "atom": "Ga5", "which_is": "surface Ga bonded to 2 As, and to 2 F of the species", "atoms_like_it_with_itself": 1, "bond_lengths_ang": {"As": [2.41, 2.43], "species F": [1.79, 2.01]}, "height_over_the_clean_face's_outermost_heavy_atom_ang": -0.5, "binding_energy_eV": {"r²SCAN": 1122.25, "HSE06": 1122.29, "PBEsol": 1122.04}, "shifts": [{"from": "the substrate's own line", "eV": {"r²SCAN": 0.43, "HSE06": 0.46, "PBEsol": 0.39}, "initial-state_part_in_r²SCAN_eV": -0.44, "final-state_part_in_r²SCAN_eV": 0.87}], "in_r²SCAN": {"bader_charge_without_and_with_the_hole_e": [1.25, 1.32], "correction_for_the_hole's_images_already_included_eV": 2.1}}, {"line": "As 3d5/2", "atom": "As6", "which_is": "surface As bonded to Ga, and to F and Cl of the species", "atoms_like_it_with_itself": 1, "bond_lengths_ang": {"Ga": [2.49], "species F": [1.78], "species Cl": [2.22]}, "height_over_the_clean_face's_outermost_heavy_atom_ang": 2.0, "binding_energy_eV": {"r²SCAN": 47.86, "HSE06": 47.93, "PBEsol": 47.76}, "shifts": [{"from": "the substrate's own line", "eV": {"r²SCAN": 2.17, "HSE06": 2.2, "PBEsol": 2.0}, "initial-state_part_in_r²SCAN_eV": 1.21, "final-state_part_in_r²SCAN_eV": 0.96}], "in_r²SCAN": {"bader_charge_without_and_with_the_hole_e": [1.01, 0.96], "correction_for_the_hole's_images_already_included_eV": 2.37}}, {"line": "Ga 2p3/2", "atom": "Ga7", "which_is": "surface Ga bonded to 3 As, and to F of the species", "atoms_like_it_with_itself": 1, "bond_lengths_ang": {"As": [2.41, 2.42, 2.45], "species F": [1.94]}, "height_over_the_clean_face's_outermost_heavy_atom_ang": -2.4, "binding_energy_eV": {"r²SCAN": 1122.32, "HSE06": 1122.37, "PBEsol": 1122.09}, "shifts": [{"from": "the substrate's own line", "eV": {"r²SCAN": 0.5, "HSE06": 0.53, "PBEsol": 0.43}, "initial-state_part_in_r²SCAN_eV": 0.15, "final-state_part_in_r²SCAN_eV": 0.35}], "in_r²SCAN": {"bader_charge_without_and_with_the_hole_e": [0.99, 0.96], "correction_for_the_hole's_images_already_included_eV": 1.99}}], "agreement_of_the_functionals": {"shifts_whose_sign_they_agree_on": 7, "shifts_whose_sign_they_disagree_on": 0, "their_mean_span": "0.19 eV, or 6% of the shifts' mean size"}, "clean_face's_top_atoms'_binding_energies_in_r²SCAN_eV": ["As bonded to 3 Ga, 0.0 Å deep: 45.49", "Ga bonded to 3 As, 0.7 Å deep: 1122.11"], "structure": {"about": "In Å, with z along the outward normal. The atoms with lines are numbered, and the rest of the species and the slab's nearest atoms follow.", "cell_ang": [[11.98, 0.0, 0.0], [0.0, 11.295, 0.0], [0.0, 0.0, 22.0]], "atoms": ["Cl1 0.00 0.00 0.00", "F2 -1.37 -0.33 -3.07", "F3 -1.93 -2.24 -1.20", "F4 1.97 -2.12 0.74", "Ga5 -2.88 -1.54 -2.55", "As6 0.36 -2.19 -0.01", "Ga7 -0.97 1.03 -4.40", "As -2.93 2.43 -4.25", "As -4.78 -0.18 -1.99", "As -0.87 -0.45 -6.31", "As -2.84 -3.24 -4.28", "As 1.11 2.30 -4.18", "Ga 1.50 -1.90 -2.20", "As 3.24 -0.22 -1.97"]}, "run_times": ["the ground state of a slab in VASP, in PBEsol and then r²SCAN, with its answer to a field (64 atoms): 741 s on 16 vCPUs (AMD EPYC).", "the ground state of a slab in VASP, in PBEsol and then r²SCAN and then HSE06 (64 atoms): 1,506 s on 16 vCPUs (AMD EPYC).", "a core hole of a slab in VASP, in PBEsol and then r²SCAN, 7 runs (64 atoms): 308 to 680 s each on 16 vCPUs (AMD EPYC, Intel Xeon).", "a core hole of a slab in VASP, in PBEsol and then r²SCAN and then HSE06, 7 runs (64 atoms): 656 to 1,138 s each on 16 vCPUs (AMD EPYC, Intel Xeon)."]}